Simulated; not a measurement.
{"formula": "CuGeO3", "space_group": "Pmma", "property": "effective masses", "method": {"name": "r²SCAN without spin–orbit coupling or phonons, as the bare bands' conductivity masses, averaged over each edge's carriers at 300 K", "program": "The DFT code and BoltzTraP2 26.3.1"}, "notes": ["The layers lie in the ab plane.", "A carrier's mass is the harmonic mean over directions.", "The distance to the next band is the least at one k-point, among the states within 0.1 eV of the edge.", "The moments are held in their order, which a real crystal may have lost at 300 K. Another order, even of nearly the same energy, can halve or double a heavy mass.", "The remaining notes are on the crystal's structure and ground state.", "r²SCAN can choose the wrong magnetic order, or give one to a crystal that really has none."], "caution": "Some of these results are doubtful; see the notes after them.", "values": {"electron_mass_mₑ": 3.8, "electron_masses_by_direction_mₑ": {"along b": 1.4, "along c": 30, "along a": 30}, "electron_mass_within_layers_mₑ": 2.7, "electron_density_of_states_mass_mₑ": 12, "effective_density_of_conduction_states_at_300_K_per_cm3": 1e+21, "distance_to_the_next_conduction_band_of_its_spin_eV": 0.0, "hole_mass_mₑ": 4.5, "hole_masses_by_direction_mₑ": {"along b": 2.3, "along c": 6.2, "along a": 17}, "hole_mass_within_layers_mₑ": 4.0, "hole_density_of_states_mass_mₑ": 6.6, "effective_density_of_valence_states_at_300_K_per_cm3": 4.3e+20, "distance_to_the_next_valence_band_of_its_spin_eV": 0.0}, "structure": {"cell": {"a": 8.505, "b": 2.949, "c": 4.845}, "sites": [["Cu", "2a", 0, 0, 0], ["Ge", "2f", 0.25, 0.5, 0.4207], ["O", "2e", 0.25, 0, 0.6258], ["O", "4j", 0.0818, 0.5, 0.2136]], "relaxed_in": "r²SCAN", "starting_structure": "a calculated one from the Open Quantum Materials Database"}, "ground_state": {"method": "r²SCAN", "program": "dft", "energy_above_hull_meV_per_atom": 36, "magnetic_order": "antiferromagnetic"}, "notes_on_the_results": {"notes": ["HSE06 puts a band edge in another valley, so the masses may differ from these.", "The gap of these bands, 1.72 eV, is well under HSE06's, 3.95, but HSE06 can overstate the gaps of such compounds, so either may be the nearer.", "The magnetic cell is twice as large as the crystal's primitive cell. That folds the bands, so the next band can be the same one, brought from another wavevector.", "The remaining notes are on the crystal's structure and ground state.", "The crystal's relaxation began in space group P2_1/c with 20 atoms in the primitive cell, and ended within 0.03 Å of the higher symmetry of space group Pmma.", "Without a U, the gap in r²SCAN of a compound with moments on an open d shell can be several times too narrow."], "on_the_method": {"known_error": "We have no test on magnets or on bands as narrow as its electrons' and holes', whose masses depend strongly on the functional, and whose real carriers often hop as small polarons."}}, "run_times": {"this_property": ["r²SCAN single point with band energies, 6 runs (20 atoms, 180 k-points, spin-polarised): from 13 s (bands at 1 k-point) to 66 s (bands at 52 k-points) on 16 vCPUs, summing to 3.1 min.", "BoltzTraP2, band interpolation and Boltzmann transport (20 atoms, 16 bands, 512 irreducible k-points): 9 s on 4 vCPUs (AMD EPYC).", "Together these used 50 vCPU-minutes."]}}